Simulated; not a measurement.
{"film": "amorphous In–Ga–Zn oxide (In:Ga:Zn = 1:3:6)", "defect": "one added H", "method": "Plane-wave PAW DFT in VASP 6.6.1, with the potentials In_d, Ga_d_GW, Zn, O and H, at 450 eV, in a periodic amorphous cell of about 72 metal atoms, made self-consistent at the one k-point (¼, ¼, ¼). Each run begins with a rough one in PBEsol, which in a charged cell gives a BRMIX warning, as it starts from neutral atoms. Every run is a single point at a structure that r²SCAN relaxed in our DFT code, in a cell that a learned potential had quenched. A defect's structure is a minimum from a search about one site. It needn't be the lowest there, nor its charge the stable one. The cell has one defect for about 100 O, and a uniform background cancels any charge. Its O are matched to the perfect film's by the least movement, which also names any vacant site, and a distance from the defect is from the nearest of that site and its H. r²SCAN and LAK are meta-GGAs, and HSE06 is a screened hybrid. A shift is a core electron's binding energy, as XPS sees it, less its element's mean in the perfect cell. An initial-state shift has no hole, and is that of the depth of r²SCAN's 1s level, for the metals too. A shift with the hole comes from the cost in total energy of taking an electron from one atom's O 1s, In 3d, Ga 2p or Zn 2p shell and out of the cell, while the valence electrons relax, without spin, and the atoms and the other core electrons are held. That cost less the 1s level's depth is set against its mean over eight O, or two atoms of that metal, drawn at random from the perfect cell, and the difference is added to the initial-state shift. A defect's cell is aligned with the perfect one on the levels of the half of the atoms that lie furthest from the defect. The atoms described are any hydroxyl's O, the nearest metal to any H on metal and, where electrons are trapped, the nearby metal or pair of metals whose spheres gain most s electrons in r²SCAN. Beside an H, those must also match the metals that hold the electrons in our DFT code. If that leaves no O or no metal, the most changed one is added, which is that within 4 Å whose 1s level the defect moves most, up or down. In, Ga and Zn count as bonded to O within 2.65, 2.35 and 2.5 Å, and to H within 2.45, 2.2 and 2.25, and H to O within 1.3.", "film's_making": "The film is modelled by 8 cubic, periodic and stoichiometric cells of 154 atoms, with no surface and no hydrogen of their own. A learned potential cooled each from a melt, at 10 K/ps from 1,900 to 700 K, at no pressure. r²SCAN relaxed the cells to zero pressure, though a cube keeps a shear stress of about 1 GPa, and aged them: it put a vacancy (neutral, and +2) or a proton at each O, or a hydride beside each metal atom, relaxed, undid that and relaxed again, and kept any form that was over 0.04 eV lower with no O–O or metal–metal bond. A wider search can still find lower ones. A sputtered or ALD film isn't made so, and its structure may differ.", "known_errors": "An initial-state shift can have the wrong sign beside a defect: in our first 450 or so defects, r²SCAN's hole added 0.4 to 1.0 eV at a hydroxyl, and took 0.3 to 1.0 eV from a metal with trapped electrons, 0.2 ± 0.1 from a hydride's metal and 0.1 ± 0.2 from an O beside a vacancy. Beside a charged defect that was alone, with no free carriers, the shifts would be roughly 0.2 eV higher for each positive charge and lower for each negative one, which can be 100% of them, and that isn't added. The few drawn atoms leave the zero of the shifts with a hole unsure by about 0.04 eV, or 8% of a shift of 0.5 eV. In five defects' cells, a cutoff of 600 eV or four k-points moved r²SCAN's shifts by at most 0.01 eV, or 2% of their mean size. Between gases, such shifts were within about 5% of those of PySCF with all electrons, though each metal had only two or three gases. No larger cell was tried, and no second code has repeated a film.", "lab_check": "Against hydroxyls' measured O 1s shifts in eight crystalline hydroxides and oxyhydroxides, r²SCAN's were 14% (0.16 eV) off on average, mostly too small, which passes our bar of 25%. LAK's and HSE06's were 12% off. In amorphous InGaZnO₄, ZnGa₂O₄ and ZnAl₂O₄, seven separations of O 1s from a metal's line, less the same in that metal's own oxide, were 92% (0.23 eV) off in r²SCAN, which misses that bar, though the sources themselves scatter by 0.1 to 0.3 eV. The shifts of metal–metal bonds in GaSe and InSe had the right sign and were 33% too small, but are too few for a test. No shift at a vacancy or a hydride was checked.", "series": "XPS shifts: added H atoms in amorphous In–Ga–Zn oxide (In:Ga:Zn = 1:3:6)", "cell": {"name": "cell 5, site 107", "atoms_with_no_defect": "In7 Ga21 Zn42 O84", "side_Å": 12.36, "film's_density_g/cm³": 5.44}, "charge": "+1", "hydrogen_is": "a hydroxyl", "atoms_within_4_Å_of_the_defect_or_described_below,_by_their_numbers_in_this_cell,_xyz_in_Å": "H 154: 0.00 0.00 0.00; O 107: 0.36 0.85 -0.31; O 126: -0.11 -1.86 1.51; Ga 25: 1.66 0.43 -1.74; Ga 13: -1.02 2.13 -0.74; O 88: 0.64 -0.81 -2.55; Zn 31: 0.90 0.90 2.51; O 146: 2.30 -0.23 1.81; O 145: -2.41 1.27 -1.56; In 4: 2.00 -2.35 1.35; O 147: -0.77 1.85 2.87; Zn 65: 0.53 -2.72 -2.14; O 135: 2.06 -2.71 -0.90; O 120: 3.36 0.06 -1.07; O 91: -1.81 2.99 0.67; Zn 39: -2.49 1.67 2.02; O 75: -0.91 -3.40 -0.97; Ga 23: -0.78 -3.48 0.90; Zn 42: 3.53 0.95 0.77; O 123: -3.53 0.19 1.31; O 152: 0.00 3.44 -1.56; O 134: 2.82 2.68 0.27; O 84: 1.89 1.89 -2.86", "atoms": [{"line": "O 1s of atom 107", "is": "a hydroxyl's O", "neighbours_(and_how_many_O_each_metal_has)": "Ga at 1.93 Å (4 O), Ga at 1.98 Å (4 O); H at 0.975 Å", "from_the_defect_Å": 0.98, "in_the_perfect_film": "Ga at 1.83 Å (4 O), Ga at 1.85 Å (4 O), Zn at 2.36 Å (5 O)", "moved_from_there_Å": 0.3, "initial-state_shift_in_r²SCAN_eV": 1.71, "of_which_the_change_from_the_perfect_film_eV": 1.97, "shift_with_the_hole_eV": {"r²SCAN": 2.57, "LAK": 2.71, "HSE06": 2.64}}, {"line": "Ga 2p of atom 13", "is": "the most changed metal within 4 Å", "neighbours": "O at 1.83, 1.83, 1.85 and 1.93 Å; nearest metal Ga at 3.01 Å", "from_the_defect_Å": 2.48, "in_the_perfect_film": "O at 1.83, 1.85, 1.86 and 1.89 Å; nearest metal Ga at 3.05 Å", "moved_from_there_Å": 0.14, "initial-state_shift_in_r²SCAN_eV": 0.35, "of_which_the_change_from_the_perfect_film_eV": 0.57, "shift_with_the_hole_eV": {"r²SCAN": 0.42, "LAK": 0.43, "HSE06": 0.45}}], "other_atoms_within_4_Å": {"columns": "the atom (and its neighbours), its distance from the defect in Å, its initial-state shift in r²SCAN, and the change in that from the perfect film, in eV", "rows": ["O 126 (In2Ga) 2.40 -0.27 0.26", "Ga 25 (4 O) 2.44 0.64 0.56", "O 88 (Ga2Zn) 2.75 0.09 0.20", "Zn 31 (4 O, was 5 O) 2.81 -0.07 0.26", "O 146 (InZn3) 2.93 -0.07 0.23", "O 145 (Ga2Zn) 3.14 0.03 0.20", "In 4 (6 O) 3.37 -0.18 0.10", "O 147 (Zn4) 3.50 -0.32 0.13", "Zn 65 (4 O) 3.51 -0.19 0.08", "O 135 (InGaZn2) 3.52 -0.15 0.05", "O 120 (InGaZn2) 3.52 0.66 0.25", "O 91 (InGaZn2) 3.56 0.08 0.18", "Zn 39 (4 O) 3.62 -0.16 0.06", "O 75 (GaZn3) 3.65 0.34 0.03", "Ga 23 (5 O) 3.68 -0.05 0.07", "Zn 42 (4 O) 3.74 0.07 0.12", "O 123 (GaZn3) 3.77 0.47 0.01", "O 152 (Ga2Zn) 3.78 0.51 0.33", "O 134 (GaZn2) 3.90 0.05 0.19", "O 84 (GaZn3) 3.91 0.64 0.25"]}, "initial-state_shifts_in_r²SCAN_of_the_cell's_83_O_other_than_a_hydroxyl's": {"mean_change_from_the_perfect_film_of_the_13_within_4_Å_eV": 0.18, "greatest_eV": {"here": 1.16, "at_the_same_sites_in_the_perfect_film": 1.12}, "number_over_+0.8_eV": {"here": 2, "at_the_same_sites_in_the_perfect_film": 2}}, "rough_addition_to_the_shifts_beside_the_defect_if_it_were_alone,_with_no_background_or_free_carriers,_as_a_point_charge_in_the_film's_calculated_static_permittivity_eV": 0.23, "mean_seconds_for_one_hole_on_16_vCPUs,_with_the_last_two_starting_from_r²SCAN's_orbitals": {"the start in PBEsol": 168, "r²SCAN": 248, "LAK": 308, "HSE06": 1940}, "run_times": ["r²SCAN ground state, with core levels and field gradients, in VASP, 2 runs (154 to 155 atoms): 379 to 549 s each on 16 vCPUs (AMD EPYC, Intel Xeon).", "single points with a core hole in r²SCAN, then LAK, then HSE06, in VASP, 2 runs (155 atoms): 1,928 to 3,402 s each on 16 vCPUs (AMD EPYC, Intel Xeon).", "LAK ground state, with core levels and field gradients, in VASP (155 atoms): 715 s on 16 vCPUs (AMD EPYC).", "HSE06 ground state, with core levels and field gradients, in VASP (155 atoms): 3,508 s on 16 vCPUs (AMD EPYC)."]}